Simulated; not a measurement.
{"formula": "Ca2SiO3Cl2", "space_group": "I4/m", "property": "band gap under pressure", "method": {"name": "r²SCAN, from cells of slightly less and more volume with the shape and atoms relaxed, at 0 K", "program": "dft", "known_error": "In our tests of r²SCAN on nine mostly stiff crystals without moments, the gap's dE/d ln V was on average 1.0 eV from the measured one and its dE/dP 7 meV per GPa, though a soft crystal's error per GPa can be many times that."}, "notes": ["The remaining notes are on the crystal's structure and ground state.", "A measured crystal that otherwise matches it is reported with a distortion to a lower symmetry, which the calculated one lacks.", "The gap in r²SCAN is typically 20 to 30% too narrow, by our tests."], "caution": "Some of these results are doubtful; see the notes after them.", "structure": {"cell": {"a": 10.701, "c": 9.355}, "sites": [["Ca", "16i", 0.0805, 0.2522, 0.2349], ["Si", "8h", 0.312, 0.3969, 0], ["O", "8h", 0.3274, 0.5502, 0], ["O", "16i", 0.1369, 0.7501, 0.3491], ["Cl", "4d", 0, 0.5, 0.25], ["Cl", "4e", 0, 0, 0.2126], ["Cl", "8h", 0.0803, 0.7423, 0]], "relaxed_in": "r²SCAN", "starting_structure": "a measured one from the Crystallography Open Database"}, "values": {"gap_slope_with_pressure_meV_per_GPa": 61.5, "gap_slope_with_log_volume_eV": -4.19, "least_direct_gap_slope_with_log_volume_eV": -4.65, "hydrostatic_bulk_modulus_GPa": 68.2}, "ground_state": {"method": "r²SCAN", "program": "dft", "energy_above_hull_meV_per_atom": 0, "band_gap_eV": 5.94, "magnetic_order": "none"}, "notes_on_the_results": {"notes": ["With 2% less and more volume (steps of 0.02 in ln V), and the shape and atoms relaxed, the pressure changes by +1.43 and −1.30 GPa, which is a bulk modulus of 68.2 GPa. Each 1% of volume changes a by 0.29% and c by 0.43%.", "The r²SCAN gap changes by +81 meV when squeezed and by −86 meV when stretched, so dE/d ln V is −4.19 eV and dE/dP is 61.5 meV per GPa.", "The least direct gap changes by +91 meV when squeezed and by −95 meV when stretched, so its dE/d ln V is −4.65 eV and its dE/dP is 68.2 meV per GPa.", "Its elastic constants didn't settle whether the structure is mechanically stable, and these results are for it with its symmetry kept.", "The remaining notes are on the crystal's structure and ground state.", "The crystal's relaxation began in space group I4 with 32 atoms in the primitive cell, and ended within 0.03 Å of the higher symmetry of space group I4/m."]}, "run_times": {"this_property": ["r²SCAN relaxation in a fixed cell, 5 runs (32 atoms, 72 k-points): from 14 s (1 step) to 44 s (6 steps) on 16 vCPUs (AMD EPYC), summing to 2.2 min.", "r²SCAN single point with band energies, 3 runs (32 atoms, 3×3×3 k-mesh, bands at 9 k-points): 11 to 12 s each on 16 vCPUs, summing to 35 s.", "Together these used 45 vCPU-minutes."]}}